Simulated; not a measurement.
{"formula": "ZnBe2S3", "space_group": "Fdd2", "property": "point defect", "of": {"defect": "S vacancy", "site": ["S", "16b", 0.0161, 0.4212, 0.6233]}, "method": {"name": "r²SCAN supercell at one k-point, searched from several starting structures in PBEsol, corrected for its size, and set against HSE06's band edges", "program": "VASP 6.6.1, with our DFT code for the band edges and the permittivity, and pydefect 0.10.1 for the correction", "known_error": "Seven anion vacancies' levels were 0.6 eV from measured ones on average; formation energies were 0.5 eV off for Schottky and Frenkel pairs, nearly all in halides, and a like calculation of neutral oxygen vacancies was 0.8 eV off."}, "notes": ["The remaining notes are on the crystal's structure and ground state.", "The gap in r²SCAN is typically 20 to 30% too narrow, by our tests."], "caution": "Some of these results are doubtful; see the notes after them.", "values": {"host_band_gap_eV": 4.1, "stable_charges": [2, 0, -1, -2], "transition_levels": [{"charges": "+2/0", "above_valence_band_eV": 1.59, "below_conduction_band_eV": 2.51}, {"charges": "0/-1", "above_valence_band_eV": 3.81, "below_conduction_band_eV": 0.29}, {"charges": "-1/-2", "above_valence_band_eV": 3.95, "below_conduction_band_eV": 0.15}], "formation_energy_with_fermi_level_at_valence_band_top_eV": {"+2": -1.21, "+1": 0.63, "0": 1.97, "-1": 5.78, "-2": 9.73, "-3": 14.64}, "formation_energy_with_fermi_level_in_mid_gap_eV": 1.97, "growth_for_these_energies": {"favours_the_defect": "most", "chemical_potentials_from_elements_at_0_K_eV": {"S": -1.96}, "in_equilibrium_with": ["the phases into which the crystal would decompose, in its place", "elemental Zn", "solid ZnS from the Materials Project"]}, "opposite_growth": {"chemical_potentials_from_elements_at_0_K_eV": {"S": 0.0}, "in_equilibrium_with": ["the phases into which the crystal would decompose, in its place", "elemental S"], "adds_to_formation_energy_eV": 1.96}, "unpaired_electrons": {"+2": 0, "0": 0, "-1": 1, "-2": 0}, "capture_of_a_carrier": {"charge_before": 2, "captures": "electron", "zero_phonon_line_eV": 2.25, "relaxation_energy_eV": 0.9, "mean_phonon_energy_meV": 25, "huang_rhys_factor": 36.0, "classical_barrier_to_nonradiative_capture_eV": 0.51, "emission_peak_if_radiative_eV": 1.35, "emission_width_at_300_K_eV": 0.53}}, "structure": {"cell": {"a": 7.148, "b": 21.424, "c": 10.031}, "sites": [["Zn", "16b", 0.0017, 0.1696, 0], ["Be", "8a", 0, 0, 0.0005], ["Be", "8a", 0, 0, 0.4999], ["Be", "16b", 0.0009, 0.1656, 0.4991], ["S", "16b", 0.0018, 0.2576, 0.1332], ["S", "16b", 0.0161, 0.4212, 0.6233], ["S", "16b", 0.0162, 0.0825, 0.6174]], "relaxed_in": "r²SCAN", "starting_structure": "a calculated one from the Alexandria database"}, "ground_state": {"method": "r²SCAN", "program": "our DFT code", "energy_above_hull_meV_per_atom": 19, "magnetic_order": "none"}, "notes_on_the_results": {"notes": ["Charges from +2 to −4 were calculated, in a supercell of 72 atoms whose images lie 10.0 Å apart. There, at one mean-value k-point, away from Γ, VASP relaxed 22 defect structures with PBEsol, and then, with r²SCAN, the best at each charge that the defect held. A relaxation stops, often at its first step in the second functional, once it is predicted to gain under 4 meV more in the first or 8 meV in the second, and that gain is counted. One that runs out of steps may have up to 50 meV left. The size correction (after Kumagai and Oba) uses a static permittivity of 7.7 to 7.8 by axis. Of three sites it is on the one that is lowest at a charge of +2, by 0.08 and 0.13 eV in PBEsol. Its other charges were started only there, and on another site its levels may differ.", "Aligned by the mean electrostatic potential, HSE06's valence-band top lies 0.46 eV below r²SCAN's, and its conduction-band bottom 0.09 eV above r²SCAN's, whose gap is 3.56 eV with the supercell's settings. Unless it is said below, a deep level stays put while those edges move, so its depth changes by that edge's shift.", "The level (+2/0) takes more than one electron at once (negative U), and there the charge +1 lies 0.25 eV higher.", "At a charge of +2, its 2 nearest Be (at first 2.09 Å away) move about 0.5 Å outwards, and its 2 nearest Zn (at first 2.30 Å away) move about 0.45 Å outwards. At a charge of 0, its 2 nearest Be (at first 2.09 Å away) move about 0.15 Å outwards, and its 2 nearest Zn (at first 2.30 Å away) move about 0.6 Å inwards. At a charge of −1, with one unpaired electron and 64% of the atoms' spin on two Be and two Zn, its 2 nearest Be (at first 2.09 Å away) move about 0.05 Å inwards, and its 2 nearest Zn (at first 2.30 Å away) move about 0.75 Å inwards. At a charge of −2, one Zn atom nearby moves 1.1 Å towards the site, and then has 1 Be at 2.29 Å, 2 S at 2.57 to 2.61 Å and 1 Zn at 2.63 Å, while one other Zn atom moves 1.1 Å towards the site.", "These energies put the crystal 19 meV per atom above its competing phases of other formulas, which is within the functional's error, so it is taken as level with them, which narrows the chemical potentials' range or fixes them.", "At a charge of +2 the defect can capture an electron from the conduction-band bottom, which frees 2.25 eV. The atoms then move, by 6.7 amu^½ Å in mass-weighted distance, and give 0.90 eV to phonons, so the emission peaks at 1.35 eV. Of that relaxation, 0.10 eV is the correction for the cell's size, mostly for the ions' polarisation beyond it. The motion and its forces are only those within the cell. By the forces that set off that motion, the phonons' mean energy is 25 meV, and so the Huang–Rhys factor is 36. That makes the band 0.35 eV wide at half its height in the cold, and 0.53 eV at 300 K. The two states' parabolas cross 0.51 eV up, which is the classical barrier to capture without light. Any error in HSE06's gap passes into these energies. This capture is at the level (+2/+1), 1.85 eV above the valence-band top and 2.25 eV below the conduction-band bottom. That isn't among the levels above, since the state at a charge of +1 misses being stable by 0.25 eV where it comes nearest. In that state, with one unpaired electron and 47% of the atoms' spin on two Zn, its 2 nearest Be (at first 2.09 Å away) move about 0.35 Å outwards, and its 2 nearest Zn (at first 2.30 Å away) move about 0.1 Å inwards. Stiff modes rule the phonons' mean energy, so the Huang–Rhys factor is a lower bound. In our tests in GaN, this method's emission peaks were 0.15 to 0.9 eV too low.", "That near the conduction-band bottom, and at so high a charge, (−1/−2) may not lie in the gap at all, given the error of the correction for the cell's size.", "With the Fermi level at the valence-band top, the formation energy is 19.49 eV at a charge of −4. By these runs that charge is never stable, and in a larger cell the defect may not keep it.", "With the Fermi level less than 0.61 eV above the valence-band top its energy is below zero, so it would form until it had pushed the Fermi level back.", "The size correction reaches 2.3 eV, so the energy at a charge of −3 is less sure. The charge −1 is stable by only 0.07 eV, which is within this method's error, so it may not be stable at all. Only the nearest neighbours are listed, so longer bonds may be left out. HSE06 often makes so wide a gap too narrow, by a few tenths of an eV or, in the widest, by over 2 eV, so levels may lie further from one edge or both than is given, and one just inside the true gap may be missed. The edges' error also passes into the formation energies of charged states, and of those with a shallow or localised carrier."]}, "run_times": {"this_property": ["Our DFT code, r²SCAN single point (24 atoms, 32 k-points): 13 s on 4 vCPUs (Intel Xeon).", "Our DFT code, HSE06 single point with band energies (24 atoms, 15 k-points, bands at 1 k-point): 45 s on 16 vCPUs (AMD EPYC).", "Our DFT code, r²SCAN single point with band energies (24 atoms, 63 k-points, bands at 4 k-points): 18 s on 4 vCPUs (Intel Xeon).", "Our DFT code, r²SCAN DFPT Γ-point phonons, permittivity and Born charges with their ground state (24 atoms, 32 k-points, further k-points of its own for the field's response): 78 s on 16 vCPUs (AMD EPYC).", "pydefect, finite-size charge corrections, 26 runs: 2 to 3 s each on 4 vCPUs (AMD EPYC), summing to 71 s.", "Its runs, timed or not, include those on the perfect crystal, and any on an element, but not those behind its hull of competing phases."]}}